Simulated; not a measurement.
{"material": "amorphous Sb₂₈Ge₁₀Se₅₂S₁₀", "nominal_atomic_percent": {"Ge": 10.0, "S": 10.0, "Sb": 28.0, "Se": 52.0}, "how_its_cells_were_made": "A learned potential (a NEP) cooled 6 melts of about 100 atoms (starting temperature 1200 K) at 0.7 K/ps, under 0.3 GPa, and another, PET-MAD, annealed them. VASP, in r²SCAN+rVV10 without spin, then relaxed each glass's atoms and volume at 0 K. The melts were cooled under a load, which was chosen to bring six trial glasses near their measured densities. So fast a quench leaves more disorder than a real glass has, and the composition may really crystallise or unmix.", "cell": "Number 4 of 6. One cell's values scatter about the glass's.", "atoms_in_the_cell": {"Ge": 10, "S": 10, "Sb": 28, "Se": 52}, "structure": {"method": "A learned potential's quench, last relaxed in r²SCAN+rVV10 by our DFT code.", "cubic_cell_side_angstrom": 14.461, "positions_angstrom": {"Ge": [[6.49, 11.35, 1.62], [8.41, 2.43, 13.1], [2.7, 4.95, 10.23], [6.77, 13.01, 8.92], [4.4, 6.85, 12.63], [9.87, 2.05, 6.35], [5.69, 4.14, 4.82], [7.85, 6.13, 11.55], [0.22, 6.85, 3.03], [3.51, 2.87, 7.41]], "S": [[1.15, 6.75, 1.03], [5.91, 10.75, 3.69], [4.21, 4.78, 3.28], [5.94, 5.78, 6.3], [9.15, 7.03, 13.11], [12.02, 10.73, 1.21], [7.49, 3.53, 3.72], [1.46, 11.74, 12.45], [2.11, 1.22, 8.01], [10.17, 1.79, 11.89]], "Sb": [[7.63, 7.39, 5.49], [3.22, 2.43, 2.86], [8.89, 14.19, 11.32], [9.2, 8.04, 2.32], [11.14, 7.57, 11.68], [2.49, 7.34, 7.03], [11.81, 11.36, 9.86], [4.03, 10.64, 9.02], [1.45, 13.41, 5.7], [13.95, 9.96, 7.46], [10.14, 4.11, 9.34], [3.73, 8.88, 0.71], [12.45, 12.04, 13.62], [10.08, 12.0, 1.88], [0.26, 2.51, 6.92], [7.77, 9.87, 9.62], [11.51, 7.94, 5.16], [1.16, 13.5, 10.78], [13.56, 5.99, 9.63], [13.65, 3.11, 2.24], [2.15, 12.87, 0.07], [14.23, 1.33, 13.28], [6.52, 4.04, 1.48], [10.02, 0.71, 3.31], [5.6, 13.18, 4.18], [11.47, 13.25, 6.5], [14.11, 5.86, 13.66], [2.3, 10.63, 3.42]], "Se": [[11.99, 5.05, 7.76], [0.61, 3.85, 9.92], [10.56, 10.52, 11.94], [7.1, 0.44, 13.05], [0.12, 11.63, 4.33], [8.96, 3.1, 0.79], [2.43, 7.26, 9.73], [11.5, 1.09, 7.77], [12.73, 8.17, 2.89], [13.2, 14.36, 11.28], [4.67, 12.91, 7.82], [4.56, 3.81, 9.27], [8.53, 3.7, 7.24], [11.96, 4.95, 11.58], [5.6, 7.01, 0.14], [12.02, 13.6, 3.94], [9.79, 9.74, 4.24], [4.93, 11.09, 14.33], [10.55, 13.67, 14.33], [3.2, 13.52, 3.24], [13.89, 13.04, 7.55], [2.47, 10.06, 6.99], [2.81, 8.58, 12.78], [8.62, 0.21, 5.47], [14.19, 13.9, 0.67], [2.09, 4.28, 6.18], [6.45, 11.72, 10.95], [7.47, 0.74, 9.29], [9.74, 6.08, 4.47], [6.97, 3.94, 11.95], [12.34, 4.61, 0.63], [5.2, 2.07, 5.94], [14.37, 7.21, 6.99], [0.4, 1.1, 4.7], [8.59, 11.76, 8.01], [2.16, 0.91, 12.36], [5.87, 9.21, 7.91], [12.79, 8.09, 13.61], [8.92, 6.42, 9.45], [3.23, 4.78, 12.53], [14.06, 4.85, 4.15], [8.37, 10.22, 0.66], [1.25, 10.54, 1.03], [14.19, 10.19, 10.06], [6.93, 13.64, 1.95], [1.49, 3.11, 0.98], [11.28, 9.6, 8.0], [6.74, 7.54, 3.07], [11.02, 2.82, 4.41], [5.86, 7.2, 10.8], [5.02, 1.93, 1.05], [2.03, 7.97, 4.07]]}}, "density": {"method": "The volume that VASP's r²SCAN+rVV10 gave after the learned potential's quench.", "known_error": "It was about 4% under the measured density in 32 chalcogenide glasses and films.", "g_per_cm3": 4.7}, "thermal_conductivity": {"method": "Calculated by the harmonic theory of Allen and Feldman, in r²SCAN+rVV10 without spin, by our plane-wave PAW DFT code. That relaxed the cell's atoms again at its volume, to 0.003 eV/Å, and found its force constants by perturbation theory, at 300 eV and Γ. They were interpolated to 4×4×4 wavevectors, with the long-ranged forces of the Born charges. A mode's diffusivity sums its couplings to the others by the heat flux, and we gave that sum's delta function a Gaussian's standard deviation of 0.38 meV, which is four spacings of the lower half of the modes. The modes have Bose–Einstein statistics, and the structure is frozen at every temperature. Anharmonicity, the long free paths of sound waves, any electrons' heat and a film's interfaces are left out.", "known_error": "It usually reads low, and it failed its check on changes. For about 35 chalcogenide glasses and films at room temperature, it gave a median of about 0.75 of the measured value, and 0.6 to 1.15 for eight in ten. Most bulk selenides read about 0.7, as did Ge₂Sb₂Te₅, the best-measured film, while one laboratory's films and two Te-rich glasses mostly read high. It followed the changes among bulk Ge–Ga–Se glasses, but among like tellurides it did worse than assuming none. Other temperatures are unchecked, and many such glasses soften or crystallise below 600 K.", "at_300_k_w_per_m_k": 0.149, "along_x_y_and_z_at_300_k_w_per_m_k": [0.153, 0.148, 0.145], "by_temperature_w_per_m_k": {"100 K": 0.133, "150 K": 0.142, "200 K": 0.146, "250 K": 0.148, "300 K": 0.149, "400 K": 0.15, "500 K": 0.15, "600 K": 0.151}}, "dielectric_response": {"method": "Perturbation theory in r²SCAN+rVV10 by our DFT code, on one shifted k-point, with the ions' part from the harmonic modes at Γ. One soft mode can dominate that part in a cell.", "known_error": "These weren't checked against measurements, and defect levels in a quenched cell's gap can inflate them. In 99 chalcogenide cells the electronic constant was a median 6% above that of a method in VASP, and the static one 9%.", "electronic_dielectric_constant": 8.15, "static_dielectric_constant": 18.1, "mean_born_charges_e": {"Ge": 2.69, "S": -1.77, "Sb": 2.99, "Se": -1.78}}, "run_times": ["r²SCAN+rVV10 relaxation, perturbation theory with a field and Allen–Feldman sums in our DFT code (100 atoms): 1,068 s on 16 vCPUs (AMD EPYC)."]}